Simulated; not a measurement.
{"formula": "TaSe2", "space_group": "Pm", "property": "electric field gradients and quadrupole couplings", "method": {"name": "r²SCAN+rVV10", "program": "dft", "known_error": "In our tests on 74 crystals, none a known magnet or with a U, 83 quadrupole couplings lay typically 10% from the measured ones, but small ones can be far off, and in four salts with nearly degenerate d orbitals Fe's Mössbauer splittings were mostly 1.6 to 3 times too large."}, "notes": ["The gradients are for atoms at rest. Vzz is the tensor's principal value of largest size. A coupling is the size of eQVzz/h, for the isotope's tabulated quadrupole moment Q (Stone, IAEA, INDC(NDS)-0833, 2021). A site's number counts its element's sites in the structure's order.", "Spin–orbit coupling is left out, which can move the gradients at and beside Ta. In our tests it moved some heavy elements' by next to nothing, and Bi's in Bi₂Se₃ by over half.", "The gradients are those of the magnetic state, whose order, uneven filling of the orbitals or slight distortion can give a site a gradient or an asymmetry that the structure's symmetry forbids. Where it makes a site's atoms differ, the largest is given. An NQR line leaves out the hyperfine field of that order, which would split it.", "The remaining notes are on the crystal's structure and ground state.", "The ground state's two gaps alone don't show whether spin–orbit coupling has inverted the bands.", "The magnetic orders were compared without spin–orbit coupling, which is strong on Ta, and can change which is lowest.", "r²SCAN+rVV10 can choose the wrong magnetic order, or give one to a crystal that really has none."], "caution": "The crystal's structure or ground state is in some doubt; see the notes after the results.", "values": {"sites": {"Ta1": {"Vzz_1e21_V_per_m2": -17.2, "asymmetry": 0.08, "Vzz_axis": "at 50° to its shortest bond (to Se)", "isotope": "181Ta", "quadrupole_coupling_size_MHz": 1322, "highest_NQR_line_MHz": 283}, "Ta2": {"Vzz_1e21_V_per_m2": -18.0, "asymmetry": 0.05, "Vzz_axis": "at 50° to its shortest bond (to Se)", "isotope": "181Ta", "quadrupole_coupling_size_MHz": 1382, "highest_NQR_line_MHz": 296}, "Se1": {"Vzz_1e21_V_per_m2": -6.34, "asymmetry": 0.03}, "Se2": {"Vzz_1e21_V_per_m2": -6.04, "asymmetry": 0.03}, "Se3": {"Vzz_1e21_V_per_m2": -5.94, "asymmetry": 0.04}, "Se4": {"Vzz_1e21_V_per_m2": -5.78, "asymmetry": 0.06}}}, "structure": {"cell": {"a": 5.969, "b": 3.456, "c": 6.794, "beta": 107.12}, "sites": [["Ta", "1a", 0, 0, 0], ["Ta", "1b", 0.4974, 0.5, 0.9999], ["Se", "1a", 0.245, 0, 0.7424], ["Se", "1a", 0.4179, 0, 0.258], ["Se", "1b", 0.7457, 0.5, 0.7447], ["Se", "1b", 0.9169, 0.5, 0.2558]], "relaxed_in": "r²SCAN+rVV10", "starting_structure": "a calculated one from the Alexandria database"}, "ground_state": {"method": "r²SCAN+rVV10", "program": "dft", "energy_above_hull_meV_per_atom": 0, "magnetic_order": "antiferromagnetic"}, "notes_on_the_results": {"notes": ["By Löwdin's projections, Ta1's d orbitals hold 3.86 electrons, and dxy + dx²−y² − (dxz + dyz)/2 − dz² is −0.01, with z along the axis of Vzz; Ta2's d orbitals hold 3.87 electrons, and dxy + dx²−y² − (dxz + dyz)/2 − dz² is −0.03, with z along the axis of Vzz. These counts move charge from anions to cations, so they compare only between sites with like neighbours, and to about 0.03 electron. A positive imbalance makes Vzz more positive, but uneven p orbitals, which aren't counted, often outweigh it.", "The remaining notes are on the crystal's structure and ground state.", "The crystal's structure is within 0.1 Å of space group R3m.", "The crystal's relaxation began in space group Fmm2 with 3 atoms in the primitive cell, and didn't keep that symmetry.", "Calculated moments can open a gap as narrow as this crystal's in one that is really a metal, as r²SCAN's do in TaSe₂, though a real gap may also be wider."]}, "run_times": {"this_property": ["r²SCAN+rVV10 single point with electric field gradients (12 atoms, 960 k-points, spin-polarised): 3.4 min on 16 vCPUs (AMD EPYC).", "r²SCAN+rVV10 single point (12 atoms, 960 k-points, spin-polarised): 4.3 min on 16 vCPUs (AMD EPYC).", "Together these used 2.1 vCPU-hours."]}}